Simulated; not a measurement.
{"formula": "Bi3In5S12", "space_group": "C2/m", "property": "point defect", "of": {"defect": "In vacancy", "site": ["In", "2c", 0, 0, 0.5]}, "method": {"name": "HSE06 supercell at one k-point, with the atoms held where r²SCAN left them after a search in PBEsol, and corrected for its size", "program": "VASP 6.6.1, with our DFT code for the band gap and the permittivities, and pydefect 0.10.1 for the correction"}, "notes": ["At a charge of −1 or above, the vacancy's holes can bond the anions around it in many ways. So further starting structures brought those anions together, or moved one towards the empty site. The most promising new structures, if any, were also relaxed in r²SCAN, and count where it finds them clearly lower. A still lower one isn't ruled out.", "Only the nearest neighbours are listed, so longer bonds may be left out.", "The remaining notes are on the crystal's structure and ground state.", "With spin–orbit coupling a gap in r²SCAN is usually too narrow, so it needn't be nearer the real one than the gap without."], "caution": "Some of these results are doubtful; see the notes after them.", "structure": {"cell": {"a": 33.423, "b": 3.892, "c": 14.464, "beta": 90.36}, "sites": [["Bi", "4i", 0.1344, 0, 0.4855], ["Bi", "4i", 0.3228, 0, 0.7699], ["Bi", "4i", 0.447, 0, 0.2902], ["In", "2a", 0, 0, 0], ["In", "2c", 0, 0, 0.5], ["In", "4i", 0.0698, 0, 0.22], ["In", "4i", 0.2179, 0, 0.9161], ["In", "4i", 0.3264, 0, 0.2799], ["In", "4i", 0.4022, 0, 0.0059], ["S", "4i", 0.0057, 0, 0.3187], ["S", "4i", 0.0621, 0, 0.9013], ["S", "4i", 0.1144, 0, 0.6816], ["S", "4i", 0.1251, 0, 0.1028], ["S", "4i", 0.193, 0, 0.3482], ["S", "4i", 0.2217, 0, 0.7372], ["S", "4i", 0.2277, 0, 0.0902], ["S", "4i", 0.3185, 0, 0.4591], ["S", "4i", 0.3376, 0, 0.1016], ["S", "4i", 0.397, 0, 0.6897], ["S", "4i", 0.4472, 0, 0.4729], ["S", "4i", 0.4661, 0, 0.8947]], "relaxed_in": "r²SCAN", "starting_structure": "a calculated one from the Materials Project"}, "values": {"host_band_gap_eV": 2.09, "stable_charges": [1, -3], "further_charges_may_be_stable": true, "transition_levels": [{"charges": "+1/-3", "above_valence_band_eV": 0.67, "below_conduction_band_eV": 1.42}]}, "ground_state": {"method": "r²SCAN", "program": "our DFT code", "energy_above_hull_meV_per_atom": 10, "magnetic_order": "none"}, "notes_on_the_results": {"notes": ["Charges from +1 to −3 were calculated, in a supercell of 120 atoms whose images lie 11.7 Å apart. There, at one mean-value k-point, away from Γ, VASP relaxed 27 defect structures with PBEsol, and then, with r²SCAN, the best at each charge that the defect held. A relaxation stops, often at its first step in the second functional, once it is predicted to gain under 4 meV more in the first or 8 meV in the second, and that gain is counted. One that runs out of steps may have up to 50 meV left. The size correction (after Kumagai and Oba) uses a static permittivity of 28 to 62 by axis. Of three sites it is on the one that is lowest at a charge of −3, by 0.01 and 0.48 eV in PBEsol. Its other charges were started only there, and on another site its levels may differ. Of the six sites that In has, only three were calculated.", "VASP then ran HSE06 on five of the defect's structures and on the perfect cell, with the atoms held. Those are the states that were stable in r²SCAN or might become so, and the hybrid hasn't tested any other charge. The valence-band top is the perfect cell's highest level, moved by r²SCAN's step from its k-point to the true top, and the gap of 2.1 eV is HSE06's by our DFT code. These values leave out spin–orbit coupling, which narrows the ground state's gap by 0.12 eV.", "As the Fermi level rises through the gap, the defect's charge goes from +1 to −3. (+1/−3) lies 0.67 eV above the valence-band top and 1.42 eV below the conduction-band bottom. It takes more than one electron at once (negative U), and there the charge 0 lies 0.64 eV higher, −1 lies 0.26 eV higher and −2 lies 0.55 eV higher.", "Counting from the valence-band top, the study from r²SCAN's energies, in the same gap, has (+1/−3) at 0.68 eV.", "At a charge of −3, its 6 nearest S (at first 2.65 Å away) move by up to 0.2 Å outwards and 0.1 Å inwards. At a charge of +1, one S atom nearby moves 2.4 Å, into the empty site, and then has 2 S at 2.05 to 2.46 Å.", "The study in r²SCAN has these doubts, which the hybrid hasn't tested. With the Fermi level at the valence-band top, Bi on In's site and a distant vacancy of Bi together cost 0.5 eV less, so there this vacancy may turn into such a pair. With the Fermi level at the valence-band top, S on In's site and a distant vacancy of S together cost 2.1 eV less, so there this vacancy may turn into such a pair.", "The remaining notes are on the crystal's structure and ground state.", "The ground state's band edges weren't searched for again with spin–orbit coupling, so its gap with that may be too wide.", "Spin–orbit coupling narrows the gap in r²SCAN little, if at all. In our tests on such compounds of Pb, Bi or Po, that gap was typically 20 to 30% narrower than HSE06's, which may itself be too wide."], "on_the_method": {"known_error": "This sort of defect wasn't checked systematically, but donors' levels deeper than 0.1 eV were 0.3 eV from measured ones on average, and anion vacancies' 0.5 eV."}}, "run_times": {"this_property": ["Our DFT code, r²SCAN single point (40 atoms, 20 k-points): 7 s on 16 vCPUs (AMD EPYC).", "Our DFT code, HSE06 single point with band energies (40 atoms, 10 k-points, bands at 4 k-points): 4.7 min on 32 vCPUs (AMD EPYC).", "Our DFT code, r²SCAN single point with band energies (40 atoms, 40 k-points, bands at 4 k-points): 12 s on 16 vCPUs (AMD EPYC).", "Our DFT code, r²SCAN DFPT Γ-point phonons, permittivity and Born charges with their ground state (40 atoms, 40 k-points, further k-points of its own for the field's response): 10 min on 16 vCPUs (AMD EPYC).", "Our DFT code, r²SCAN DFPT Γ-point phonons with their ground state (40 atoms, 96 k-points): 39 min on 16 vCPUs (AMD EPYC).", "pydefect, finite-size charge corrections, 37 runs: 2 to 7 s each on 4 vCPUs, summing to 2.1 min.", "Its runs, timed or not, include those on the perfect crystal, and the semilocal search for the defect's structures."]}}